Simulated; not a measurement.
{"formula": "Mg11Au4In9", "space_group": "Cmmm", "property": "relaxed structure and formation energy", "method": {"name": "r²SCAN", "program": "dft", "known_error": "On alloys and other crystals with few anions or none in our tests, it missed measured formation enthalpies by 0.05 eV per atom and volumes by 1.5% on average. Its competing phases and elements may have used any of our builds. Put on one zero, their energies agreed within 0.13 meV per atom in nine of ten, but about one magnetic run in fifty ended in another state."}, "notes": ["A learned potential took the relaxation's first steps, and DFT finished it. No distortion of lower symmetry was looked for, except any that an order of spins or orbitals brings, so the crystal may be unstable against one.", "The values with spin–orbit coupling rest on a further run, with no atom moved. All the others leave it out.", "The hull is built from a list of measured and predicted phases of these elements, in the same method. Most of those were relaxed by a learned potential and then loosely by DFT, which in a few left the potential's cell as it was.", "In our tests the cohesive energies of 22 transition metals missed by 0.4 eV per atom on average, and a compound carries its elements' errors in proportion.", "The states at the Fermi level are averaged over about 0.1 eV.", "A label such as Mg1 counts that element's sites, in the structure's order.", "The formation energy is relative to hcp Mg, fcc Au and tetragonal In.", "Our list of phases has no other structure of this formula, so none was compared."], "values": {"formation_energy_eV_per_atom": -0.297, "energy_above_hull_meV_per_atom": 8, "cohesive_energy_eV_per_atom": 2.55, "band_gap_eV": 0.0, "states_at_fermi_level_per_eV_per_atom": 0.35, "unenhanced_sommerfeld_coefficient_mJ_per_K2_per_mol_of_atoms": 0.82, "density_g_per_cm3": 6.8, "volume_Å3_per_atom": 21.26, "magnetic_order": "none", "formation_energy_with_spin_orbit_eV_per_atom": -0.306, "band_gap_with_spin_orbit_eV": 0.0, "states_at_fermi_level_with_spin_orbit_per_eV_per_atom": 0.34, "dimensions_of_bonding": 3, "is_polar": false, "nearest_neighbours_Å": {"Mg–Au": 2.76, "Au–In": 2.94, "Mg–In": 3.05}, "neighbours": {"Mg1": "8 In at 3.06 Å and 4 Mg (2 at 3.25 and 2 at 3.48 Å) [cuboctahedron]", "Mg2 and Mg4": "4 Au at 2.80 Å and 6 In at 3.16 to 3.33 Å", "Mg3": "8 In (4 at 3.15 and 4 at 3.17 Å) and 5 Mg (1 at 3.25, 2 at 3.37 and 2 at 3.48 Å)", "Mg5": "2 Au at 2.76 Å (78° apart), 6 In (2 at 3.05, 2 at 3.09 and 2 at 3.10 Å) and 2 Mg at 3.20 and 3.37 Å", "Au": "6 Mg (2 at 2.76 and 4 at 2.80 Å) and 3 In (1 at 2.94, 1 at 2.97 and 1 at 3.01 Å)", "In1": "4 Au at 3.01 Å, 8 Mg at 3.16 Å and 2 In at 3.48 Å", "In2 and In3": "1 Au at 2.94 to 2.97 Å, 3 In (1 at 3.01 to 3.08 and 2 at 3.48 Å) and 8 Mg at 3.05 to 3.33 Å"}, "shortest_distances_of_other_pairs_Å": {"Au–Au": 3.48}, "lowest_mixture_of_other_formulas": [{"formula": "MgIn", "space_group": "P4/mmm", "share_of_atoms": 0.472, "formation_energy_eV_per_atom": -0.136, "structure_is_from": "the Materials Project"}, {"formula": "MgAuIn", "space_group": "F-43m", "share_of_atoms": 0.417, "formation_energy_eV_per_atom": -0.464, "structure_is_from": "Alexandria"}, {"formula": "Mg3Au", "space_group": "P6_3cm", "share_of_atoms": 0.111, "formation_energy_eV_per_atom": -0.434, "structure_is_from": "the Materials Project"}], "energy_above_that_mixture_meV_per_atom": 8}, "structure": {"cell": {"a": 13.983, "b": 20.941, "c": 3.484}, "sites": [["Mg", "2a", 0, 0, 0], ["Mg", "4g", 0.3113, 0, 0], ["Mg", "4i", 0, 0.1553, 0], ["Mg", "4i", 0, 0.3743, 0], ["Mg", "8p", 0.2392, 0.174, 0], ["Au", "8q", 0.1524, 0.3982, 0.5], ["In", "2c", 0.5, 0, 0.5], ["In", "8q", 0.1075, 0.2596, 0.5], ["In", "8q", 0.142, 0.0736, 0.5]], "relaxed_in": "r²SCAN", "before_relaxation": {"source": "a guess, made by putting other elements into another crystal's structure, and relaxing or resizing it with learned potentials", "space_group": "Cmmm", "cell": {"a": 13.931, "b": 20.927, "c": 3.459}, "sites": [["Mg", "2a", 0, 0, 0], ["Mg", "4g", 0.3113, 0, 0], ["Mg", "4i", 0, 0.1557, 0], ["Mg", "4i", 0, 0.3742, 0], ["Mg", "8p", 0.2381, 0.1748, 0], ["Au", "8q", 0.1536, 0.3976, 0.5], ["In", "2c", 0.5, 0, 0.5], ["In", "8q", 0.1075, 0.2598, 0.5], ["In", "8q", 0.1402, 0.0741, 0.5]]}}, "notes_on_the_results": {"notes": ["The relaxed crystal is itself among the listed phases, one built by analogy with a form of Ca₁₁Au₄In₉.", "No moments survive from a start with parallel spins."]}, "run_times": {"relaxation_and_ground_state": ["The learned potential PET-MAD, first guess at the structure, which DFT may not use (24 atoms): 15 s on 4 vCPUs (AMD EPYC).", "r²SCAN single point, 2 runs (24 atoms): 26 s (64 k-points, light settings) and 46 s (20 k-points, spin-polarised) on 4 vCPUs (Intel Xeon).", "r²SCAN single point, 2 runs (24 atoms): 17 s (168 k-points) and 19 s (64 k-points, spin-polarised, light settings) on 16 vCPUs (Intel Xeon).", "r²SCAN relaxation, 2 runs (24 atoms): 22 s (99 k-points, 4 steps) and 38 s (168 k-points, 6 steps) on 16 vCPUs (Intel Xeon).", "r²SCAN single point with band energies (24 atoms, 108 k-points, bands at 104 k-points): 24 s on 16 vCPUs (AMD EPYC).", "r²SCAN single point with density of states (24 atoms, 81 k-points, 648-point k-mesh for the density of states): 25 s on 16 vCPUs (Intel Xeon).", "r²SCAN+SOC single point with density of states (24 atoms, 81 k-points, 648-point k-mesh for the density of states): 1.9 min on 16 vCPUs (Intel Xeon).", "Together these used 75 vCPU-minutes."]}}